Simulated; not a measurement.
{"formula": "LaYIn3", "space_group": "Cmcm", "property": "plasma frequency and Fermi velocity", "method": {"name": "r²SCAN", "program": "The DFT code and BoltzTraP2 26.3.1", "known_error": "In our tests on 28 metals, its plasma frequencies missed the measured ones by 13% in the median and were mostly too high, most of all in the magnets Fe and FeSn, at 1.7 and 2.6 times the measured."}, "notes": ["BoltzTraP2 interpolated the bands from 1023 irreducible k-points. The sums over the Fermi surface are at 300 K, without spin–orbit coupling. The plasma frequency is Drude's, unscreened. All electrons are taken to have one mean free path λ, which isn't calculated. Correlations that make electrons heavier are left out.", "These are the figures of the magnetic order that is given, and can change much with that order."], "caution": "The crystal's structure or ground state is in some doubt; see the notes after the results.", "values": {"plasma_frequency_eV": 3.35, "rms_fermi_velocity_1e5_m_per_s": 4.64, "resistivity_times_mean_free_path_1e-16_ohm_m2": 21.5, "lowest_plasma_frequency_eV": 2.09, "highest_plasma_frequency_eV": 4.37, "resistivity_times_mean_free_path_along_best_axis_1e-16_ohm_m2": 13.9, "resistivity_times_mean_free_path_along_worst_axis_1e-16_ohm_m2": 51.4, "spin_polarisation_of_current_percent": 14}, "structure": {"cell": {"a": 3.95, "b": 29.36, "c": 4.841}, "sites": [["La", "4c", 0, 0.0748, 0.25], ["Y", "4c", 0, 0.7888, 0.25], ["In", "4c", 0, 0.3768, 0.25], ["In", "4c", 0, 0.475, 0.25], ["In", "4c", 0, 0.6801, 0.25]], "relaxed_in": "r²SCAN", "starting_structure": "a calculated one from the Alexandria database"}, "ground_state": {"method": "r²SCAN", "program": "dft", "energy_above_hull_meV_per_atom": 30, "magnetic_order": "ferromagnetic", "kind_of_order_is_decided_in_this_method": false}, "notes_on_the_results": {"notes": ["The plasma frequency is 4.37 eV along a, 3.20 along c and 2.09 along b, with a root mean square of 3.35.", "The resistivity times λ is 13.9 × 10⁻¹⁶ Ω m² along a, 20.8 along c and 51.4 along b, with a harmonic mean of 21.5.", "The mean plasma frequency is 2.53 eV for the majority spin and 2.19 eV for the minority spin, which add in squares. In these sums the two spins have 0.34 and 0.22 states per eV and atom, with root-mean-square velocities of 4.51 and 4.82 × 10⁵ m/s. With one relaxation time, the current's spin polarisation is 14%, in favour of the majority spin.", "The remaining notes are on the crystal's structure and ground state.", "The magnetic order is undecided, since the lowest states are too close to rank with confidence. DFT often gives a metal weak moments that the real one lacks, so this one's may not be real."]}, "run_times": {"this_property": ["r²SCAN single point with band energies, 7 runs (10 atoms, 480 k-points, spin-polarised): from 32 s (bands at 79 k-points) to 85 s (bands at 1,023 k-points) on 16 vCPUs (AMD EPYC), summing to 6.1 min.", "BoltzTraP2, band interpolation and Boltzmann transport, 4 runs (10 atoms): from 5 s (16 bands, 79 irreducible k-points) to 13 s (16 bands, 1,023 irreducible k-points) on 4 vCPUs (AMD EPYC), summing to 32 s.", "Together these used 99 vCPU-minutes."]}}